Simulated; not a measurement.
{"material": "amorphous Mg₀.₆Zr₀.₄O₁.₄ on 4H-SiC", "family": "amorphous insulators on GaN and silicon carbide", "design": {"channel": "4H-SiC", "host": "Mg", "guest": "Zr", "share": 0.4, "nitrogen": 0}, "what": "one periodic stack of amorphous Mg₀.₆Zr₀.₄O₁.₄ and 4H-SiC(0001), with two interfaces", "formula": "Mg27Zr18C120H24O75Si120", "method": "Quenched from the melt with the learned potential PET-MAD, and partly relaxed in r²SCAN with the channel's inner planes held. The barriers use this stack's line-up, HSE06 edges for the channel, and dielectric-dependent PBE0 edges for the vibrating glass. The channel is two mirrored halves, whose backs are capped with hydrogen and face each other across a gap.", "check_against_measurements": {"summary": "Barriers for holes were compared with 18 photoemission values from three groups, mostly of simple oxides on GaN. A change of insulator within one group's values was 0.63 eV off, against 1.03 eV for predicting no change, but among the metal oxides alone it was hardly better than predicting no change. Barriers for electrons failed the same check (1.6 eV off, no better than no change), and oxynitrides, the interface's own dipole and the other properties are unchecked.", "properties": {"barrier for holes": {"bar": "missed, with an error in a change of 0.63 eV, where 0.5 was allowed and predicting no change gives 1.03", "least_change_taken_as_resolved": "0.65 eV"}}, "failed": {"barrier for electrons": "an error in a change of 1.63 eV, against a bar of 0.50 and 1.60 for predicting no change"}}, "known_limit": "Against 12 measured cases on GaN and SiC, ten of this method's conduction edges were within about 0.8 eV, as often high as low. MgO's was about 3 eV too low, and that of an oxide of Al and Ti 1.5 eV too high. So a change in the barrier for electrons between insulators was no better than predicting none.", "caveats": ["By our own rule, a cell is partly crystallised if its cations' strongest Bragg peak is over half a perfect crystal's. Glassy ones have 0.15 to 0.4 of it, and some lie between.", "The hybrid's gaps of these glasses can miss those of real films by about 2 eV either way. Silica's is 9.9 eV against a measured 8.9 (Afanas'ev and Stesmans, 2000), and MgO's barriers on GaN are 2.3 eV for holes and 0.1 for electrons, against a measured 1.2 and 2.8 (Supardan and colleagues, 2019)."], "why_null": "On GaN, this method put the conduction edge about 3 eV too low for MgO, and 1.5 eV too high for an oxide of Al and Ti, so it gives no barrier for electrons for insulators like those.", "quench_ps": 13.8, "partly_crystallised": false, "strongest_bragg_peak_of_the_cations": 0.291, "barriers_ev": {"electrons": null, "holes": 2.464}, "r2scan_gap_at_one_k_point_ev": 2.876, "largest_force_left_ev_angstrom": 0.04, "structure_from_learned_potential": {"lattice_angstrom": [[9.228, 5.328, 0.0], [-9.228, 5.328, 0.0], [0.0, 0.0, 44.444]], "sites_fractional": [["Si", 0.0024, 0.507, 0.6177], ["Si", 0.1688, 0.8407, 0.6156], ["Si", 0.0029, 0.0065, 0.6162], ["Si", 0.1657, 0.3399, 0.6182], ["Si", 0.3338, 0.6738, 0.617], ["Si", 0.335, 0.1726, 0.6166], ["Si", 0.5005, 0.5066, 0.6167], ["Si", 0.6644, 0.8373, 0.6148], ["Si", 0.5034, 0.0084, 0.6168], ["Si", 0.668, 0.3411, 0.6172], ["Si", 0.8334, 0.6692, 0.6153], ["Si", 0.8367, 0.1722, 0.6185], ["C", 0.1684, 0.6729, 0.6026], ["C", 0.3359, 0.0064, 0.6024], ["C", 0.1682, 0.1737, 0.6031], ["C", 0.3329, 0.5056, 0.6034], ["C", 0.4988, 0.839, 0.6023], ["C", 0.5002, 0.3393, 0.6025], ["C", 0.6665, 0.6704, 0.6019], ["C", 0.8347, 0.0047, 0.6029], ["C", 0.6703, 0.1731, 0.6034], ["C", 0.8355, 0.504, 0.6023], ["C", 0.001, 0.8384, 0.6023], ["C", 0.0006, 0.3383, 0.6035], ["Si", 0.1669, 0.6675, 0.56], ["Si", 0.334, 0.0012, 0.5599], ["Si", 0.1669, 0.1682, 0.5602], ["Si", 0.3329, 0.5006, 0.5603], ["Si", 0.4992, 0.8341, 0.5598], ["Si", 0.4999, 0.3343, 0.5601], ["Si", 0.6664, 0.6668, 0.5596], ["Si", 0.8337, 0.0011, 0.5601], ["Si", 0.6676, 0.1679, 0.5605], ["Si", 0.8337, 0.5001, 0.56], ["Si", 0.0001, 0.8341, 0.5597], ["Si", 0.9999, 0.334, 0.5605], ["C", 0.1667, 0.5, 0.5459], ["C", 0.3333, 0.8333, 0.5459], ["C", 0.1667, 1.0, 0.5459], ["C", 0.3333, 0.3333, 0.5459], ["C", 0.5, 0.6667, 0.5459], ["C", 0.5, 0.1667, 0.5459], ["C", 0.6667, 0.5, 0.5459], ["C", 0.8333, 0.8333, 0.5459], ["C", 0.6667, 1.0, 0.5459], ["C", 0.8333, 0.3333, 0.5459], ["C", 0.0, 0.6667, 0.5459], ["C", 0.0, 0.1667, 0.5459], ["Si", 0.1667, 0.5, 0.5033], ["Si", 0.3333, 0.8333, 0.5033], ["Si", 0.1667, 1.0, 0.5033], ["Si", 0.3333, 0.3333, 0.5033], ["Si", 0.5, 0.6667, 0.5033], ["Si", 0.5, 0.1667, 0.5033], ["Si", 0.6667, 0.5, 0.5033], ["Si", 0.8333, 0.8333, 0.5033], ["Si", 0.6667, 1.0, 0.5033], ["Si", 0.8333, 0.3333, 0.5033], ["Si", 0.0, 0.6667, 0.5033], ["Si", 0.0, 0.1667, 0.5033], ["C", 0.1667, 0.6667, 0.4891], ["C", 0.3333, 0.0, 0.4891], ["C", 0.1667, 0.1667, 0.4891], ["C", 0.3333, 0.5, 0.4891], ["C", 0.5, 0.8333, 0.4891], ["C", 0.5, 0.3333, 0.4891], ["C", 0.6667, 0.6667, 0.4891], ["C", 0.8333, 0.0, 0.4891], ["C", 0.6667, 0.1667, 0.4891], ["C", 0.8333, 0.5, 0.4891], ["C", 0.0, 0.8333, 0.4891], ["C", 0.0, 0.3333, 0.4891], ["Si", 0.1667, 0.6667, 0.4466], ["Si", 0.3333, 0.0, 0.4466], ["Si", 0.1667, 0.1667, 0.4466], ["Si", 0.3333, 0.5, 0.4466], ["Si", 0.5, 0.8333, 0.4466], ["Si", 0.5, 0.3333, 0.4466], ["Si", 0.6667, 0.6667, 0.4466], ["Si", 0.8333, 0.0, 0.4466], ["Si", 0.6667, 0.1667, 0.4466], ["Si", 0.8333, 0.5, 0.4466], ["Si", 0.0, 0.8333, 0.4466], ["Si", 0.0, 0.3333, 0.4466], ["C", 1.0, 0.5, 0.4326], ["C", 0.1667, 0.8333, 0.4326], ["C", 0.0, 0.0, 0.4326], ["C", 0.1667, 0.3333, 0.4326], ["C", 0.3333, 0.6667, 0.4326], ["C", 0.3333, 0.1667, 0.4326], ["C", 0.5, 0.5, 0.4326], ["C", 0.6667, 0.8333, 0.4326], ["C", 0.5, 1.0, 0.4326], ["C", 0.6667, 0.3333, 0.4326], ["C", 0.8333, 0.6667, 0.4326], ["C", 0.8333, 0.1667, 0.4326], ["Si", 1.0, 0.5, 0.39], ["Si", 0.1667, 0.8333, 0.39], ["Si", 0.0, 0.0, 0.39], ["Si", 0.1667, 0.3333, 0.39], ["Si", 0.3333, 0.6667, 0.39], ["Si", 0.3333, 0.1667, 0.39], ["Si", 0.5, 0.5, 0.39], ["Si", 0.6667, 0.8333, 0.39], ["Si", 0.5, 1.0, 0.39], ["Si", 0.6667, 0.3333, 0.39], ["Si", 0.8333, 0.6667, 0.39], ["Si", 0.8333, 0.1667, 0.39], ["C", 0.1667, 0.6667, 0.3758], ["C", 0.3333, 0.0, 0.3758], ["C", 0.1667, 0.1667, 0.3758], ["C", 0.3333, 0.5, 0.3758], ["C", 0.5, 0.8333, 0.3758], ["C", 0.5, 0.3333, 0.3758], ["C", 0.6667, 0.6667, 0.3758], ["C", 0.8333, 0.0, 0.3758], ["C", 0.6667, 0.1667, 0.3758], ["C", 0.8333, 0.5, 0.3758], ["C", 0.0, 0.8333, 0.3758], ["C", 0.0, 0.3333, 0.3758], ["H", 0.1667, 0.6667, 0.3517], ["H", 0.3333, 0.0, 0.3517], ["H", 0.1667, 0.1667, 0.3517], ["H", 0.3333, 0.5, 0.3517], ["H", 0.5, 0.8333, 0.3517], ["H", 0.5, 0.3333, 0.3517], ["H", 0.6667, 0.6667, 0.3517], ["H", 0.8333, 0.0, 0.3517], ["H", 0.6667, 0.1667, 0.3517], ["H", 0.8333, 0.5, 0.3517], ["H", 0.0, 0.8333, 0.3517], ["H", 0.0, 0.3333, 0.3517], ["Si", 0.9963, 0.502, 0.9985], ["Si", 0.1665, 0.8339, 0.9998], ["Si", 0.9999, 0.0045, 0.0003], ["Si", 0.1663, 0.3343, 0.9997], ["Si", 0.3311, 0.6629, 0.9998], ["Si", 0.334, 0.1672, 0.0008], ["Si", 0.5007, 0.5013, 0.0011], ["Si", 0.6663, 0.8334, 0.0001], ["Si", 0.4951, 0.9962, 0.9991], ["Si", 0.666, 0.3364, 0.998], ["Si", 0.8339, 0.6702, 0.9995], ["Si", 0.8335, 0.1677, 0.999], ["C", 0.1652, 0.6662, 0.0133], ["C", 0.3322, 0.9992, 0.0142], ["C", 0.1667, 0.1688, 0.0144], ["C", 0.3322, 0.4993, 0.0144], ["C", 0.4978, 0.8313, 0.0134], ["C", 0.5004, 0.3342, 0.0141], ["C", 0.6675, 0.6682, 0.0143], ["C", 0.8323, 0.0013, 0.0138], ["C", 0.6646, 0.166, 0.0125], ["C", 0.8321, 0.5022, 0.0133], ["C", 0.0007, 0.8363, 0.0136], ["C", 0.9993, 0.3356, 0.0129], ["Si", 0.1662, 0.6664, 0.0563], ["Si", 0.3332, 0.9997, 0.0567], ["Si", 0.1666, 0.1672, 0.0568], ["Si", 0.3328, 0.4997, 0.0568], ["Si", 0.4996, 0.833, 0.0564], ["Si", 0.5004, 0.3334, 0.0566], ["Si", 0.6671, 0.6669, 0.0568], ["Si", 0.833, 0.0003, 0.0566], ["Si", 0.6662, 0.1665, 0.0559], ["Si", 0.833, 0.5002, 0.0562], ["Si", 0.0002, 0.8339, 0.0565], ["Si", 0.9998, 0.3339, 0.0561], ["C", 0.1667, 0.5, 0.0707], ["C", 0.3333, 0.8333, 0.0707], ["C", 0.1667, 1.0, 0.0707], ["C", 0.3333, 0.3333, 0.0707], ["C", 0.5, 0.6667, 0.0707], ["C", 0.5, 0.1667, 0.0707], ["C", 0.6667, 0.5, 0.0707], ["C", 0.8333, 0.8333, 0.0707], ["C", 0.6667, 1.0, 0.0707], ["C", 0.8333, 0.3333, 0.0707], ["C", 0.0, 0.6667, 0.0707], ["C", 0.0, 0.1667, 0.0707], ["Si", 0.1667, 0.5, 0.1133], ["Si", 0.3333, 0.8333, 0.1133], ["Si", 0.1667, 1.0, 0.1133], ["Si", 0.3333, 0.3333, 0.1133], ["Si", 0.5, 0.6667, 0.1133], ["Si", 0.5, 0.1667, 0.1133], ["Si", 0.6667, 0.5, 0.1133], ["Si", 0.8333, 0.8333, 0.1133], ["Si", 0.6667, 1.0, 0.1133], ["Si", 0.8333, 0.3333, 0.1133], ["Si", 0.0, 0.6667, 0.1133], ["Si", 0.0, 0.1667, 0.1133], ["C", 0.1667, 0.6667, 0.1275], ["C", 0.3333, 0.0, 0.1275], ["C", 0.1667, 0.1667, 0.1275], ["C", 0.3333, 0.5, 0.1275], ["C", 0.5, 0.8333, 0.1275], ["C", 0.5, 0.3333, 0.1275], ["C", 0.6667, 0.6667, 0.1275], ["C", 0.8333, 0.0, 0.1275], ["C", 0.6667, 0.1667, 0.1275], ["C", 0.8333, 0.5, 0.1275], ["C", 0.0, 0.8333, 0.1275], ["C", 0.0, 0.3333, 0.1275], ["Si", 0.1667, 0.6667, 0.17], ["Si", 0.3333, 0.0, 0.17], ["Si", 0.1667, 0.1667, 0.17], ["Si", 0.3333, 0.5, 0.17], ["Si", 0.5, 0.8333, 0.17], ["Si", 0.5, 0.3333, 0.17], ["Si", 0.6667, 0.6667, 0.17], ["Si", 0.8333, 0.0, 0.17], ["Si", 0.6667, 0.1667, 0.17], ["Si", 0.8333, 0.5, 0.17], ["Si", 0.0, 0.8333, 0.17], ["Si", 0.0, 0.3333, 0.17], ["C", 1.0, 0.5, 0.184], ["C", 0.1667, 0.8333, 0.184], ["C", 0.0, 0.0, 0.184], ["C", 0.1667, 0.3333, 0.184], ["C", 0.3333, 0.6667, 0.184], ["C", 0.3333, 0.1667, 0.184], ["C", 0.5, 0.5, 0.184], ["C", 0.6667, 0.8333, 0.184], ["C", 0.5, 1.0, 0.184], ["C", 0.6667, 0.3333, 0.184], ["C", 0.8333, 0.6667, 0.184], ["C", 0.8333, 0.1667, 0.184], ["Si", 1.0, 0.5, 0.2266], ["Si", 0.1667, 0.8333, 0.2266], ["Si", 0.0, 0.0, 0.2266], ["Si", 0.1667, 0.3333, 0.2266], ["Si", 0.3333, 0.6667, 0.2266], ["Si", 0.3333, 0.1667, 0.2266], ["Si", 0.5, 0.5, 0.2266], ["Si", 0.6667, 0.8333, 0.2266], ["Si", 0.5, 1.0, 0.2266], ["Si", 0.6667, 0.3333, 0.2266], ["Si", 0.8333, 0.6667, 0.2266], ["Si", 0.8333, 0.1667, 0.2266], ["C", 0.1667, 0.6667, 0.2408], ["C", 0.3333, 0.0, 0.2408], ["C", 0.1667, 0.1667, 0.2408], ["C", 0.3333, 0.5, 0.2408], ["C", 0.5, 0.8333, 0.2408], ["C", 0.5, 0.3333, 0.2408], ["C", 0.6667, 0.6667, 0.2408], ["C", 0.8333, 0.0, 0.2408], ["C", 0.6667, 0.1667, 0.2408], ["C", 0.8333, 0.5, 0.2408], ["C", 0.0, 0.8333, 0.2408], ["C", 0.0, 0.3333, 0.2408], ["H", 0.1667, 0.6667, 0.2649], ["H", 0.3333, 0.0, 0.2649], ["H", 0.1667, 0.1667, 0.2649], ["H", 0.3333, 0.5, 0.2649], ["H", 0.5, 0.8333, 0.2649], ["H", 0.5, 0.3333, 0.2649], ["H", 0.6667, 0.6667, 0.2649], ["H", 0.8333, 0.0, 0.2649], ["H", 0.6667, 0.1667, 0.2649], ["H", 0.8333, 0.5, 0.2649], ["H", 0.0, 0.8333, 0.2649], ["H", 0.0, 0.3333, 0.2649], ["O", 0.8301, 0.6677, 0.652], ["O", 0.0197, 0.3625, 0.7114], ["O", 0.1715, 0.8377, 0.9623], ["O", 0.9521, 0.1026, 0.7394], ["O", 0.7846, 0.4356, 0.7705], ["O", 0.9694, 0.4752, 0.8333], ["O", 0.187, 0.0862, 0.8047], ["O", 0.8341, 0.1678, 0.9617], ["O", 0.2323, 0.4689, 0.8443], ["Zr", 0.729, 0.5852, 0.7802], ["Mg", 0.8403, 0.8636, 0.937], ["O", 0.0068, 0.0067, 0.6536], ["Zr", 0.4129, 0.525, 0.8192], ["O", 0.6945, 0.7151, 0.9082], ["O", 0.3996, 0.0318, 0.8233], ["Mg", 0.3251, 0.8146, 0.9391], ["O", 0.3289, 0.1646, 0.9641], ["Mg", 0.3437, 0.3291, 0.9432], ["Mg", 0.3367, 0.3487, 0.6769], ["O", 0.4875, 0.9888, 0.9617], ["O", 0.5069, 0.8638, 0.7053], ["O", 0.623, 0.0055, 0.8637], ["Mg", 0.0894, 0.6838, 0.869], ["Zr", 0.0143, 0.8855, 0.8143], ["Mg", 0.2985, 0.8297, 0.8115], ["O", 0.9677, 0.8368, 0.7006], ["O", 0.843, 0.1658, 0.6556], ["O", 0.016, 0.8539, 0.9163], ["O", 0.2122, 0.1639, 0.9075], ["Mg", 0.5209, 0.0358, 0.7408], ["O", 0.0574, 0.1804, 0.8568], ["Mg", 0.7861, 0.4549, 0.8472], ["O", 0.3869, 0.4739, 0.9107], ["Zr", 0.8476, 0.867, 0.7369], ["Mg", 0.1626, 0.5188, 0.6816], ["O", 0.0458, 0.2966, 0.7857], ["O", 0.1678, 0.3356, 0.9622], ["O", 0.0174, 0.5241, 0.6539], ["Mg", 0.1044, 0.1354, 0.7695], ["O", 0.0602, 0.5535, 0.7541], ["O", 0.2766, 0.745, 0.8524], ["O", 0.4909, 0.3475, 0.7051], ["Mg", 0.6693, 0.0271, 0.6811], ["O", 0.1398, 0.6677, 0.9131], ["O", 0.9068, 0.9498, 0.784], ["Zr", 0.4171, 0.2175, 0.8111], ["O", 0.4949, 0.8411, 0.816], ["O", 0.8662, 0.5816, 0.8846], ["O", 0.4957, 0.5029, 0.9643], ["Mg", 0.8241, 0.8321, 0.6713], ["O", 0.499, 0.5146, 0.6542], ["Mg", 0.9944, 0.183, 0.9359], ["O", 0.366, 0.0399, 0.7039], ["O", 0.3284, 0.6549, 0.9622], ["Zr", 0.1478, 0.7821, 0.7467], ["O", 0.1023, 0.7655, 0.797], ["Zr", 0.236, 0.3432, 0.8814], ["Zr", 0.3544, 0.1971, 0.7351], ["Mg", 0.9781, 0.5533, 0.793], ["O", 0.8747, 0.8945, 0.8503], ["O", 0.1715, 0.8511, 0.6529], ["O", 0.5502, 0.6602, 0.8498], ["O", 0.6286, 0.2798, 0.828], ["Zr", 0.8443, 0.3828, 0.7295], ["O", 0.4696, 0.1773, 0.767], ["Mg", 0.5061, 0.8013, 0.7735], ["O", 0.6675, 0.3335, 0.9616], ["O", 0.9963, 0.5124, 0.9611], ["O", 0.6677, 0.8248, 0.9631], ["O", 0.2755, 0.3144, 0.7534], ["Mg", 0.851, 0.1022, 0.7795], ["O", 0.085, 0.3537, 0.9055], ["Mg", 0.525, 0.1948, 0.679], ["O", 0.6543, 0.8325, 0.6515], ["Zr", 0.5065, 0.6936, 0.6863], ["O", 0.8426, 0.6831, 0.9624], ["O", 0.3526, 0.5819, 0.7793], ["O", 0.8934, 0.0238, 0.9054], ["Zr", 0.9853, 0.1723, 0.6928], ["O", 0.3396, 0.5306, 0.7092], ["Mg", 0.7459, 0.6964, 0.8667], ["O", 0.3363, 0.6811, 0.6548], ["Mg", 0.9852, 0.6623, 0.6784], ["O", 0.675, 0.6841, 0.7025], ["Mg", 0.8243, 0.0432, 0.8644], ["O", 0.166, 0.7289, 0.7038], ["O", 0.8306, 0.5148, 0.7043], ["Mg", 0.6591, 0.1616, 0.9484], ["O", 0.4512, 0.7825, 0.9098], ["Zr", 0.9526, 0.6416, 0.9287], ["O", 0.66, 0.3499, 0.6533], ["O", 0.8283, 0.1457, 0.8246], ["Mg", 0.6669, 0.5072, 0.6809], ["Mg", 0.166, 0.0058, 0.9441], ["O", 0.348, 0.8528, 0.7618], ["O", 0.3794, 0.3398, 0.842], ["Mg", 0.4471, 0.5195, 0.7481], ["Zr", 0.5246, 0.6646, 0.9326], ["O", 0.6793, 0.1875, 0.7121], ["Zr", 0.1618, 0.9902, 0.6859], ["O", 0.8084, 0.9716, 0.6981], ["O", 0.1034, 0.8753, 0.855], ["O", 0.0019, 0.0157, 0.9631], ["Zr", 0.608, 0.0728, 0.8199], ["O", 0.1798, 0.1802, 0.6991], ["O", 0.1599, 0.993, 0.7411], ["O", 0.6431, 0.7151, 0.7601], ["O", 0.6476, 0.0333, 0.7742], ["O", 0.513, 0.4483, 0.7894], ["Mg", 0.3446, 0.857, 0.6799], ["Mg", 0.1521, 0.5012, 0.9374], ["Zr", 0.47, 0.795, 0.8642], ["O", 0.5078, 0.0157, 0.654], ["O", 0.1652, 0.3476, 0.6557], ["O", 0.9084, 0.7277, 0.7566], ["Zr", 0.0275, 0.3236, 0.8288], ["Mg", 0.167, 0.4427, 0.7524], ["O", 0.8075, 0.6318, 0.8218], ["Zr", 0.0484, 0.9941, 0.8819], ["O", 0.3348, 0.1723, 0.6537]]}, "structure_after_r2scan": {"lattice_angstrom": [[9.228, 5.328, 0.0], [-9.228, 5.328, 0.0], [0.0, 0.0, 44.444]], "sites_fractional": [["Si", 0.0017, 0.502, 0.6176], ["Si", 0.1681, 0.8356, 0.6156], ["Si", 0.0021, 0.0023, 0.6163], ["Si", 0.1652, 0.335, 0.6183], ["Si", 0.3333, 0.6688, 0.617], ["Si", 0.3345, 0.1681, 0.6168], ["Si", 0.5, 0.5017, 0.6168], ["Si", 0.6638, 0.8328, 0.6149], ["Si", 0.5027, 0.0034, 0.6167], ["Si", 0.6673, 0.3362, 0.6173], ["Si", 0.8328, 0.6643, 0.6154], ["Si", 0.8361, 0.1677, 0.6186], ["C", 0.1679, 0.6686, 0.6026], ["C", 0.3353, 0.0021, 0.6025], ["C", 0.1677, 0.1695, 0.6032], ["C", 0.3325, 0.5012, 0.6035], ["C", 0.4985, 0.8349, 0.6023], ["C", 0.4998, 0.3351, 0.6027], ["C", 0.6662, 0.6666, 0.6021], ["C", 0.8339, 0.0006, 0.603], ["C", 0.6698, 0.1691, 0.6036], ["C", 0.8347, 0.4997, 0.6024], ["C", 0.0004, 0.8344, 0.6024], ["C", 0.0002, 0.3341, 0.6036], ["Si", 0.167, 0.6669, 0.5601], ["Si", 0.3339, 0.0005, 0.56], ["Si", 0.1669, 0.1675, 0.5603], ["Si", 0.3328, 0.4999, 0.5604], ["Si", 0.4992, 0.8335, 0.5599], ["Si", 0.4998, 0.3337, 0.5602], ["Si", 0.6663, 0.6661, 0.5597], ["Si", 0.8336, 0.0004, 0.5602], ["Si", 0.6677, 0.1673, 0.5606], ["Si", 0.8336, 0.4994, 0.5601], ["Si", 0.0, 0.8335, 0.5599], ["Si", 0.9997, 0.3332, 0.5606], ["C", 0.1667, 0.5, 0.5459], ["C", 0.3333, 0.8333, 0.5459], ["C", 0.1667, 1.0, 0.5459], ["C", 0.3333, 0.3333, 0.5459], ["C", 0.5, 0.6667, 0.5459], ["C", 0.5, 0.1667, 0.5459], ["C", 0.6667, 0.5, 0.5459], ["C", 0.8333, 0.8333, 0.5459], ["C", 0.6667, 1.0, 0.5459], ["C", 0.8333, 0.3333, 0.5459], ["C", 0.0, 0.6667, 0.5459], ["C", 0.0, 0.1667, 0.5459], ["Si", 0.1667, 0.5, 0.5033], ["Si", 0.3333, 0.8333, 0.5033], ["Si", 0.1667, 1.0, 0.5033], ["Si", 0.3333, 0.3333, 0.5033], ["Si", 0.5, 0.6667, 0.5033], ["Si", 0.5, 0.1667, 0.5033], ["Si", 0.6667, 0.5, 0.5033], ["Si", 0.8333, 0.8333, 0.5033], ["Si", 0.6667, 1.0, 0.5033], ["Si", 0.8333, 0.3333, 0.5033], ["Si", 0.0, 0.6667, 0.5033], ["Si", 0.0, 0.1667, 0.5033], ["C", 0.1667, 0.6667, 0.4891], ["C", 0.3333, 0.0, 0.4891], ["C", 0.1667, 0.1667, 0.4891], ["C", 0.3333, 0.5, 0.4891], ["C", 0.5, 0.8333, 0.4891], ["C", 0.5, 0.3333, 0.4891], ["C", 0.6667, 0.6667, 0.4891], ["C", 0.8333, 0.0, 0.4891], ["C", 0.6667, 0.1667, 0.4891], ["C", 0.8333, 0.5, 0.4891], ["C", 0.0, 0.8333, 0.4891], ["C", 0.0, 0.3333, 0.4891], ["Si", 0.1667, 0.6667, 0.4466], ["Si", 0.3333, 0.0, 0.4466], ["Si", 0.1667, 0.1667, 0.4466], ["Si", 0.3333, 0.5, 0.4466], ["Si", 0.5, 0.8333, 0.4466], ["Si", 0.5, 0.3333, 0.4466], ["Si", 0.6667, 0.6667, 0.4466], ["Si", 0.8333, 0.0, 0.4466], ["Si", 0.6667, 0.1667, 0.4466], ["Si", 0.8333, 0.5, 0.4466], ["Si", 0.0, 0.8333, 0.4466], ["Si", 0.0, 0.3333, 0.4466], ["C", 1.0, 0.5, 0.4326], ["C", 0.1667, 0.8333, 0.4326], ["C", 0.0, 0.0, 0.4326], ["C", 0.1667, 0.3333, 0.4326], ["C", 0.3333, 0.6667, 0.4326], ["C", 0.3333, 0.1667, 0.4326], ["C", 0.5, 0.5, 0.4326], ["C", 0.6667, 0.8333, 0.4326], ["C", 0.5, 1.0, 0.4326], ["C", 0.6667, 0.3333, 0.4326], ["C", 0.8333, 0.6667, 0.4326], ["C", 0.8333, 0.1667, 0.4326], ["Si", 1.0, 0.5, 0.39], ["Si", 0.1667, 0.8333, 0.39], ["Si", 0.0, 0.0, 0.39], ["Si", 0.1667, 0.3333, 0.39], ["Si", 0.3333, 0.6667, 0.39], ["Si", 0.3333, 0.1667, 0.39], ["Si", 0.5, 0.5, 0.39], ["Si", 0.6667, 0.8333, 0.39], ["Si", 0.5, 1.0, 0.39], ["Si", 0.6667, 0.3333, 0.39], ["Si", 0.8333, 0.6667, 0.39], ["Si", 0.8333, 0.1667, 0.39], ["C", 0.1667, 0.6667, 0.3758], ["C", 0.3333, 0.0, 0.3758], ["C", 0.1667, 0.1667, 0.3758], ["C", 0.3333, 0.5, 0.3758], ["C", 0.5, 0.8333, 0.3758], ["C", 0.5, 0.3333, 0.3758], ["C", 0.6667, 0.6667, 0.3758], ["C", 0.8333, 0.0, 0.3758], ["C", 0.6667, 0.1667, 0.3758], ["C", 0.8333, 0.5, 0.3758], ["C", 0.0, 0.8333, 0.3758], ["C", 0.0, 0.3333, 0.3758], ["H", 0.1667, 0.6667, 0.3517], ["H", 0.3333, 0.0, 0.3517], ["H", 0.1667, 0.1667, 0.3517], ["H", 0.3333, 0.5, 0.3517], ["H", 0.5, 0.8333, 0.3517], ["H", 0.5, 0.3333, 0.3517], ["H", 0.6667, 0.6667, 0.3517], ["H", 0.8333, 0.0, 0.3517], ["H", 0.6667, 0.1667, 0.3517], ["H", 0.8333, 0.5, 0.3517], ["H", 0.0, 0.8333, 0.3517], ["H", 0.0, 0.3333, 0.3517], ["Si", 0.9963, 0.4987, 0.9989], ["Si", 0.1668, 0.8309, 0.9999], ["Si", 0.9997, 0.001, 0.0004], ["Si", 0.1659, 0.3309, 0.9999], ["Si", 0.3309, 0.6598, 1.0], ["Si", 0.3336, 0.164, 0.001], ["Si", 0.5002, 0.4983, 0.0014], ["Si", 0.6659, 0.8302, 0.0], ["Si", 0.4942, 0.9929, 0.9991], ["Si", 0.6657, 0.3341, 0.9981], ["Si", 0.834, 0.6668, 0.9997], ["Si", 0.8336, 0.1647, 0.999], ["C", 0.1653, 0.6635, 0.0135], ["C", 0.3323, 0.9969, 0.0144], ["C", 0.1663, 0.1658, 0.0145], ["C", 0.3319, 0.4966, 0.0146], ["C", 0.4978, 0.8289, 0.0134], ["C", 0.5002, 0.3317, 0.0142], ["C", 0.6674, 0.6655, 0.0143], ["C", 0.8319, 0.9984, 0.0138], ["C", 0.6645, 0.1635, 0.0124], ["C", 0.832, 0.4994, 0.0134], ["C", 0.0007, 0.8335, 0.0137], ["C", 0.999, 0.3327, 0.0131], ["Si", 0.1663, 0.666, 0.0563], ["Si", 0.3332, 0.9993, 0.0567], ["Si", 0.1665, 0.1667, 0.0567], ["Si", 0.3327, 0.4992, 0.0568], ["Si", 0.4995, 0.8325, 0.0563], ["Si", 0.5004, 0.333, 0.0566], ["Si", 0.667, 0.6665, 0.0567], ["Si", 0.8329, 0.9997, 0.0565], ["Si", 0.6661, 0.166, 0.0558], ["Si", 0.8329, 0.4997, 0.0562], ["Si", 0.0003, 0.8334, 0.0564], ["Si", 0.9997, 0.3334, 0.0561], ["C", 0.1667, 0.5, 0.0707], ["C", 0.3333, 0.8333, 0.0707], ["C", 0.1667, 1.0, 0.0707], ["C", 0.3333, 0.3333, 0.0707], ["C", 0.5, 0.6667, 0.0707], ["C", 0.5, 0.1667, 0.0707], ["C", 0.6667, 0.5, 0.0707], ["C", 0.8333, 0.8333, 0.0707], ["C", 0.6667, 1.0, 0.0707], ["C", 0.8333, 0.3333, 0.0707], ["C", 0.0, 0.6667, 0.0707], ["C", 0.0, 0.1667, 0.0707], ["Si", 0.1667, 0.5, 0.1133], ["Si", 0.3333, 0.8333, 0.1133], ["Si", 0.1667, 1.0, 0.1133], ["Si", 0.3333, 0.3333, 0.1133], ["Si", 0.5, 0.6667, 0.1133], ["Si", 0.5, 0.1667, 0.1133], ["Si", 0.6667, 0.5, 0.1133], ["Si", 0.8333, 0.8333, 0.1133], ["Si", 0.6667, 1.0, 0.1133], ["Si", 0.8333, 0.3333, 0.1133], ["Si", 0.0, 0.6667, 0.1133], ["Si", 0.0, 0.1667, 0.1133], ["C", 0.1667, 0.6667, 0.1275], ["C", 0.3333, 0.0, 0.1275], ["C", 0.1667, 0.1667, 0.1275], ["C", 0.3333, 0.5, 0.1275], ["C", 0.5, 0.8333, 0.1275], ["C", 0.5, 0.3333, 0.1275], ["C", 0.6667, 0.6667, 0.1275], ["C", 0.8333, 0.0, 0.1275], ["C", 0.6667, 0.1667, 0.1275], ["C", 0.8333, 0.5, 0.1275], ["C", 0.0, 0.8333, 0.1275], ["C", 0.0, 0.3333, 0.1275], ["Si", 0.1667, 0.6667, 0.17], ["Si", 0.3333, 0.0, 0.17], ["Si", 0.1667, 0.1667, 0.17], ["Si", 0.3333, 0.5, 0.17], ["Si", 0.5, 0.8333, 0.17], ["Si", 0.5, 0.3333, 0.17], ["Si", 0.6667, 0.6667, 0.17], ["Si", 0.8333, 0.0, 0.17], ["Si", 0.6667, 0.1667, 0.17], ["Si", 0.8333, 0.5, 0.17], ["Si", 0.0, 0.8333, 0.17], ["Si", 0.0, 0.3333, 0.17], ["C", 1.0, 0.5, 0.184], ["C", 0.1667, 0.8333, 0.184], ["C", 0.0, 0.0, 0.184], ["C", 0.1667, 0.3333, 0.184], ["C", 0.3333, 0.6667, 0.184], ["C", 0.3333, 0.1667, 0.184], ["C", 0.5, 0.5, 0.184], ["C", 0.6667, 0.8333, 0.184], ["C", 0.5, 1.0, 0.184], ["C", 0.6667, 0.3333, 0.184], ["C", 0.8333, 0.6667, 0.184], ["C", 0.8333, 0.1667, 0.184], ["Si", 1.0, 0.5, 0.2266], ["Si", 0.1667, 0.8333, 0.2266], ["Si", 0.0, 0.0, 0.2266], ["Si", 0.1667, 0.3333, 0.2266], ["Si", 0.3333, 0.6667, 0.2266], ["Si", 0.3333, 0.1667, 0.2266], ["Si", 0.5, 0.5, 0.2266], ["Si", 0.6667, 0.8333, 0.2266], ["Si", 0.5, 1.0, 0.2266], ["Si", 0.6667, 0.3333, 0.2266], ["Si", 0.8333, 0.6667, 0.2266], ["Si", 0.8333, 0.1667, 0.2266], ["C", 0.1667, 0.6667, 0.2408], ["C", 0.3333, 0.0, 0.2408], ["C", 0.1667, 0.1667, 0.2408], ["C", 0.3333, 0.5, 0.2408], ["C", 0.5, 0.8333, 0.2408], ["C", 0.5, 0.3333, 0.2408], ["C", 0.6667, 0.6667, 0.2408], ["C", 0.8333, 0.0, 0.2408], ["C", 0.6667, 0.1667, 0.2408], ["C", 0.8333, 0.5, 0.2408], ["C", 0.0, 0.8333, 0.2408], ["C", 0.0, 0.3333, 0.2408], ["H", 0.1667, 0.6667, 0.2649], ["H", 0.3333, 0.0, 0.2649], ["H", 0.1667, 0.1667, 0.2649], ["H", 0.3333, 0.5, 0.2649], ["H", 0.5, 0.8333, 0.2649], ["H", 0.5, 0.3333, 0.2649], ["H", 0.6667, 0.6667, 0.2649], ["H", 0.8333, 0.0, 0.2649], ["H", 0.6667, 0.1667, 0.2649], ["H", 0.8333, 0.5, 0.2649], ["H", 0.0, 0.8333, 0.2649], ["H", 0.0, 0.3333, 0.2649], ["O", 0.8297, 0.6604, 0.6522], ["O", 0.0181, 0.3478, 0.7114], ["O", 0.1728, 0.8327, 0.9627], ["O", 0.9531, 0.0841, 0.7396], ["O", 0.7826, 0.4152, 0.7701], ["O", 0.9687, 0.4559, 0.834], ["O", 0.1858, 0.0654, 0.8057], ["O", 0.8339, 0.1633, 0.9618], ["O", 0.2323, 0.4495, 0.8437], ["Zr", 0.7277, 0.5655, 0.7796], ["Mg", 0.8404, 0.853, 0.9373], ["O", 0.0051, 0.0003, 0.6539], ["Zr", 0.4129, 0.5023, 0.8187], ["O", 0.6928, 0.7043, 0.9086], ["O", 0.3986, 0.0075, 0.8233], ["Mg", 0.3235, 0.8062, 0.939], ["O", 0.3273, 0.1594, 0.9643], ["Mg", 0.3424, 0.3236, 0.9437], ["Mg", 0.3359, 0.3412, 0.6779], ["O", 0.4866, 0.9835, 0.9618], ["O", 0.5049, 0.8519, 0.7055], ["O", 0.6186, 0.9814, 0.8634], ["Mg", 0.0867, 0.664, 0.8688], ["Zr", 0.0132, 0.8648, 0.8147], ["Mg", 0.2976, 0.8061, 0.8108], ["O", 0.9703, 0.8279, 0.7004], ["O", 0.8416, 0.1576, 0.6558], ["O", 0.014, 0.8417, 0.9167], ["O", 0.2137, 0.1498, 0.9073], ["Mg", 0.5211, 0.0133, 0.7406], ["O", 0.0561, 0.1636, 0.8573], ["Mg", 0.783, 0.4335, 0.8471], ["O", 0.3848, 0.4651, 0.9107], ["Zr", 0.8485, 0.85, 0.7369], ["Mg", 0.1598, 0.5091, 0.6815], ["O", 0.0451, 0.2759, 0.7858], ["O", 0.1668, 0.3296, 0.9625], ["O", 0.0153, 0.5151, 0.6539], ["Mg", 0.1051, 0.113, 0.7697], ["O", 0.0587, 0.5342, 0.7551], ["O", 0.2729, 0.7226, 0.8522], ["O", 0.4916, 0.338, 0.7063], ["Mg", 0.6675, 0.0146, 0.6806], ["O", 0.1357, 0.6555, 0.9133], ["O", 0.9063, 0.9286, 0.7843], ["Zr", 0.4166, 0.1945, 0.8116], ["O", 0.4928, 0.8158, 0.816], ["O", 0.8587, 0.5619, 0.885], ["O", 0.4945, 0.4976, 0.9646], ["Mg", 0.8231, 0.8234, 0.6713], ["O", 0.4984, 0.5064, 0.6544], ["Mg", 0.9917, 0.1724, 0.9361], ["O", 0.3631, 0.0268, 0.7032], ["O", 0.3275, 0.6487, 0.9624], ["Zr", 0.1451, 0.7609, 0.7467], ["O", 0.1018, 0.7467, 0.7972], ["Zr", 0.2369, 0.3285, 0.8813], ["Zr", 0.3559, 0.1784, 0.7356], ["Mg", 0.9739, 0.5349, 0.7938], ["O", 0.8726, 0.8742, 0.8509], ["O", 0.1703, 0.8418, 0.6531], ["O", 0.5483, 0.6356, 0.85], ["O", 0.6265, 0.2555, 0.8289], ["Zr", 0.8433, 0.3686, 0.7289], ["O", 0.4681, 0.1548, 0.7674], ["Mg", 0.5043, 0.7777, 0.7733], ["O", 0.6676, 0.331, 0.9616], ["O", 0.9957, 0.5053, 0.9615], ["O", 0.6668, 0.819, 0.963], ["O", 0.2756, 0.2936, 0.754], ["Mg", 0.8515, 0.0819, 0.7794], ["O", 0.0851, 0.3409, 0.9054], ["Mg", 0.5243, 0.1842, 0.6787], ["O", 0.6534, 0.8257, 0.6518], ["Zr", 0.5057, 0.6825, 0.6862], ["O", 0.8427, 0.6769, 0.9626], ["O", 0.3526, 0.5589, 0.7788], ["O", 0.8936, 0.0115, 0.9056], ["Zr", 0.9839, 0.1589, 0.6924], ["O", 0.3412, 0.514, 0.7084], ["Mg", 0.7435, 0.676, 0.8676], ["O", 0.3361, 0.673, 0.6549], ["Mg", 0.984, 0.6522, 0.6783], ["O", 0.6754, 0.6749, 0.7023], ["Mg", 0.8204, 0.0221, 0.8644], ["O", 0.1648, 0.7075, 0.7038], ["O", 0.83, 0.5041, 0.7046], ["Mg", 0.6581, 0.157, 0.9494], ["O", 0.4469, 0.77, 0.9095], ["Zr", 0.9482, 0.6289, 0.929], ["O", 0.6589, 0.3412, 0.6535], ["O", 0.827, 0.1256, 0.8248], ["Mg", 0.6674, 0.4975, 0.6807], ["Mg", 0.1657, 0.9988, 0.9441], ["O", 0.3452, 0.8299, 0.7619], ["O", 0.3774, 0.3175, 0.8423], ["Mg", 0.4459, 0.4963, 0.7469], ["Zr", 0.5237, 0.6576, 0.933], ["O", 0.6766, 0.1738, 0.7122], ["Zr", 0.1625, 0.9834, 0.6852], ["O", 0.8065, 0.9611, 0.6984], ["O", 0.1005, 0.8559, 0.8559], ["O", 0.0016, 0.0091, 0.9632], ["Zr", 0.6061, 0.0484, 0.8195], ["O", 0.1791, 0.1693, 0.6998], ["O", 0.162, 0.9761, 0.742], ["O", 0.6427, 0.6941, 0.7602], ["O", 0.6465, 0.009, 0.7741], ["O", 0.5144, 0.4253, 0.7899], ["Mg", 0.3422, 0.8446, 0.6796], ["Mg", 0.1505, 0.4915, 0.9372], ["Zr", 0.4654, 0.7704, 0.8638], ["O", 0.5064, 0.0067, 0.654], ["O", 0.1646, 0.3385, 0.6559], ["O", 0.909, 0.7092, 0.7562], ["Zr", 0.0262, 0.3037, 0.8287], ["Mg", 0.1649, 0.4225, 0.7531], ["O", 0.8118, 0.6107, 0.8208], ["Zr", 0.047, 0.979, 0.8818], ["O", 0.334, 0.1656, 0.6539]]}, "definitions": "The barrier for holes is the channel's valence edge less the insulator's, and that for electrons is the insulator's conduction edge less the channel's. By our own rule, the glass's valence edge passes over one filled level for every 20 anions, which in oxides usually puts it 0.2 to 0.7 eV under the highest, and with nitrogen can put it further. Its conduction edge passes over up to as many empty levels that are spread over fewer than ten atoms.", "run_times": ["r²SCAN and HSE06 on the channel's crystal (8 atoms): 8 s on 16 vCPUs (Intel Xeon).", "melt, quench and vibrations of the glass with PET-MAD, 6 runs (113 atoms): 1,947 to 2,046 s each on 4 vCPUs (AMD EPYC).", "r²SCAN relaxation of the glass in the DFT code, 6 runs (113 atoms): 136 to 338 s each on 16 vCPUs (AMD EPYC, Intel Xeon).", "levels of the glass in the DFT code, once with HSE06 and twice with dielectric-dependent PBE0, 6 runs (113 atoms): 216 to 600 s each on 16 vCPUs (AMD EPYC, Intel Xeon).", "melt and quench of the insulator on the channel with PET-MAD, 10 runs (288 atoms): 755 to 1,910 s each on 16 vCPUs (AMD EPYC, Intel Xeon).", "r²SCAN relaxation of the stack in the DFT code, 10 runs (384 atoms): 189 to 388 s each on 16 vCPUs (AMD EPYC, Intel Xeon)."]}